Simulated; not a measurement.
{"formula": "LaMg2GaSi", "space_group": "I4mm", "property": "magnetic moments under pressure", "method": {"name": "r²SCAN, from cells of slightly less and more volume with the shape and atoms relaxed, at 0 K", "program": "dft", "known_error": "In our tests of r²SCAN on three strongly magnetic metals, the net moment's fall with pressure was within 12% of the measured one in two of them, but three times too small in YFe₂, and in 29 crystals whose d ln m/d ln V was 1 or more, another meta-GGA found no magnetic order in half, and typically differed by a factor of two in the rest."}, "caution": "The crystal's structure or ground state is in some doubt; see the notes after the results.", "values": {"log_moment_slope_with_log_volume": 3.83, "hydrostatic_bulk_modulus_GPa": 63.6}, "structure": {"cell": {"a": 4.388, "c": 11.523}, "sites": [["La", "2a", 0, 0, 0], ["Mg", "4b", 0, 0.5, 0.2461], ["Ga", "2a", 0, 0, 0.3889], ["Si", "2a", 0, 0, 0.601]], "relaxed_in": "r²SCAN", "starting_structure": "a calculated one from the Open Quantum Materials Database"}, "ground_state": {"method": "r²SCAN", "program": "dft", "energy_above_hull_meV_per_atom": 15, "magnetic_order": "ferromagnetic"}, "notes_on_the_results": {"notes": ["With 2% less and more volume (steps of 0.02 in ln V), and the shape and atoms relaxed, in the same magnetic order, the pressure changes by +1.33 and −1.22 GPa, which is a bulk modulus of 63.6 GPa. Each 1% of volume changes a by 0.32% and c by 0.36%.", "The integral of the spin density's size, which is 0.08 μB per atom, changes by −7.70% when squeezed and by +7.61% when stretched, so d ln m/d ln V is 3.83. The net moment changes by −0.025 and +0.025 μB per formula unit.", "The remaining notes are on the crystal's structure and ground state.", "DFT often gives a metal weak moments that the real one lacks, so this one's may not be real."]}, "run_times": {"this_property": ["r²SCAN relaxation in a fixed cell, 5 runs (5 atoms, 864 k-points, spin-polarised): from 14 s (1 step) to 28 s (4 steps) on 16 vCPUs (AMD EPYC), summing to 99 s."]}}